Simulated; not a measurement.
{"formula": "La2MgO4", "space_group": "I4/mmm", "property": "shifts of the vibrations at Γ with pressure", "method": {"name": "harmonic modes at Γ, from force constants by perturbation theory in r²SCAN, in cells with 2% less and more volume, with the shape and atoms relaxed", "program": "Our DFT code, with our own scripts for the modes and their slopes", "known_error": "In our tests on 14 insulators without moments, half of 62 measured slopes, all under 10 cm⁻¹ per GPa, were met within 0.4, and nine in ten within 1.1."}, "notes": ["A Grüneisen parameter is −d ln ν/d ln V, and a slope is that times the frequency over the bulk modulus, both at zero pressure and 0 K.", "In our tests, two codes' Grüneisen parameters differed by up to 0.15 for lines above 170 cm⁻¹, and mostly by up to 0.4 for those from 90 to 150, and none under 90 was compared. For a line near 90 cm⁻¹ that pressure softens fast, they were −5.9 and −4.4.", "Polar modes are taken at their transverse frequencies.", "Wavevectors q are in the reciprocal axes of the conventional cell.", "The remaining notes are on the crystal's structure and ground state.", "The gap in r²SCAN is typically 20 to 30% too narrow, by our tests."], "caution": "Some of these results are doubtful; see the notes after them.", "values": {"highest_mode_slope_cm-1_per_GPa": 9.3, "highest_mode_gruneisen_parameter": 1.93, "least_gruneisen_parameter_of_modes_from_50_cm-1": 0.82, "modes": [{"frequency_cm-1": 70, "symmetry": "Eg", "allowed_in": "Raman", "gruneisen_parameter": 9.3, "slope_cm-1_per_GPa": 4.3, "kinetic_energy_and_motion": "La 92%"}, {"frequency_cm-1": 102, "symmetry": "Eu", "allowed_in": "infrared", "gruneisen_parameter": 7.9, "slope_cm-1_per_GPa": 5.4, "kinetic_energy_and_motion": "O 82%, La 15%"}, {"frequency_cm-1": 207, "symmetry": "A2u", "allowed_in": "infrared", "gruneisen_parameter": 3.14, "slope_cm-1_per_GPa": 4.4, "kinetic_energy_and_motion": "O 65%, La 23%"}, {"frequency_cm-1": 234, "symmetry": "Eg", "allowed_in": "Raman", "gruneisen_parameter": 0.87, "slope_cm-1_per_GPa": 1.4, "kinetic_energy_and_motion": "O 92%"}, {"frequency_cm-1": 236, "symmetry": "A1g", "allowed_in": "Raman", "gruneisen_parameter": 1.01, "slope_cm-1_per_GPa": 1.6, "kinetic_energy_and_motion": "La 100%"}, {"frequency_cm-1": 240, "symmetry": "B2u", "allowed_in": "neither Raman nor infrared", "gruneisen_parameter": 1.63, "slope_cm-1_per_GPa": 2.6, "kinetic_energy_and_motion": "O 100%"}, {"frequency_cm-1": 244, "symmetry": "Eu", "allowed_in": "infrared", "gruneisen_parameter": 2.1, "slope_cm-1_per_GPa": 3.5, "kinetic_energy_and_motion": "O 73%, Mg 18%"}, {"frequency_cm-1": 246, "symmetry": "A2u", "allowed_in": "infrared", "gruneisen_parameter": 2.6, "slope_cm-1_per_GPa": 4.3, "kinetic_energy_and_motion": "Mg 78%, O 22%; stretches Mg–O"}, {"frequency_cm-1": 403, "symmetry": "Eu", "allowed_in": "infrared", "gruneisen_parameter": 0.82, "slope_cm-1_per_GPa": 2.2, "kinetic_energy_and_motion": "O 56%, Mg 44%"}, {"frequency_cm-1": 435, "symmetry": "A1g", "allowed_in": "Raman", "gruneisen_parameter": 1.36, "slope_cm-1_per_GPa": 4.0, "kinetic_energy_and_motion": "O 100%; stretches Mg–O"}, {"frequency_cm-1": 548, "symmetry": "A2u", "allowed_in": "infrared", "gruneisen_parameter": 0.82, "slope_cm-1_per_GPa": 3.0, "kinetic_energy_and_motion": "O 96%"}, {"frequency_cm-1": 715, "symmetry": "Eu", "allowed_in": "infrared", "gruneisen_parameter": 1.93, "slope_cm-1_per_GPa": 9.3, "kinetic_energy_and_motion": "O 71%, Mg 29%; stretches Mg–O"}], "bulk_modulus_GPa": 148, "percent_change_of_axes_for_1_percent_of_volume": {"a": 0.38, "c": 0.24}}, "structure": {"cell": {"a": 3.892, "c": 12.539}, "sites": [["La", "4e", 0, 0, 0.363], ["Mg", "2a", 0, 0, 0], ["O", "4c", 0, 0.5, 0], ["O", "4e", 0, 0, 0.1773]], "relaxed_in": "r²SCAN", "starting_structure": "a calculated one from the Alexandria database"}, "ground_state": {"method": "r²SCAN", "program": "our DFT code", "energy_above_hull_meV_per_atom": 42, "magnetic_order": "none"}, "repeats": [{"of": "the vibrations' shifts with pressure", "report": ["The three cells' force constants were calculated again, by displacements in VASP with r²SCAN, which gives a Grüneisen parameter of 0.81 at 403 cm⁻¹, 1.39 at 434 cm⁻¹ and 1.97 at 721 cm⁻¹. The strained cells and the bulk modulus are the first calculation's, and weren't repeated."]}], "notes_on_the_results": {"notes": ["Its harmonic spectrum, by frozen waves, has a mode of 110i cm⁻¹ at q = (1/2, 1/2, 0), so the crystal may distort at 0 K, and all of this is for the undistorted structure.", "The remaining notes are on the crystal's structure and ground state.", "Another structure of this formula, one from the Materials Project in space group Cmce, lies 7 meV per atom below the crystal."]}, "run_times": {"this_property": ["Our DFT code, r²SCAN relaxation in a fixed cell, 5 runs (7 atoms, 400 k-points): from 7 s (1 step) to 14 s (4 steps) on 4 vCPUs (AMD EPYC), summing to 55 s.", "Our DFT code, r²SCAN DFPT Γ-point phonons with their ground state, 2 runs (7 atoms, 147 k-points): 15 s each on 4 vCPUs (AMD EPYC).", "Our DFT code, r²SCAN DFPT Γ-point phonons with their ground state (7 atoms, 147 k-points): 10 s on 16 vCPUs (AMD EPYC).", "Together these used 8.3 vCPU-minutes."]}}